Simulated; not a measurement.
{"formula": "Mn2Fe", "space_group": "I4/mmm", "property": "magnetic moments under pressure", "method": {"name": "r²SCAN, from cells of slightly less and more volume with the shape and atoms relaxed, at 0 K", "program": "dft", "known_error": "In our tests of r²SCAN on three strongly magnetic metals, the net moment's fall with pressure was within 12% of the measured one in two of them, but three times too small in YFe₂, and in 29 crystals whose d ln m/d ln V was 1 or more, another meta-GGA found no magnetic order in half, and typically differed by a factor of two in the rest."}, "notes": ["r²SCAN can give V, Cr or Mn moments that are too large, or that the real metal lacks, and may then make it far too soft. In one test, on ten metals in which a third or more of the atoms were of those elements and had at least 1 μB, three bulk moduli were 24 to 43% below the measured ones, and the rest within 18%.", "The remaining notes are on the crystal's structure and ground state.", "r²SCAN puts the magnetic metals Cr, Fe and Co too low in energy beside many of their compounds, so one that has been made can seem unstable, most of all where that element is among its competing phases.", "r²SCAN can give a metal moments that are too large, or that the real one lacks, and can choose the wrong order.", "r²SCAN's large moments on Mn made several metals' volumes over 5% too large in our tests."], "caution": "The crystal's structure or ground state is in some doubt; see the notes after the results.", "values": {"log_moment_slope_with_log_volume": 0.8, "hydrostatic_bulk_modulus_GPa": 98.8}, "structure": {"cell": {"a": 2.974, "c": 8.809}, "sites": [["Mn", "4e", 0, 0, 0.3323], ["Fe", "2a", 0, 0, 0]], "relaxed_in": "r²SCAN", "starting_structure": "a calculated one from the Alexandria database"}, "ground_state": {"method": "r²SCAN", "program": "dft", "energy_above_hull_meV_per_atom": 50, "magnetic_order": "antiferromagnetic"}, "notes_on_the_results": {"notes": ["With 2% less and more volume (steps of 0.02 in ln V), and the shape and atoms relaxed, in the same magnetic order, the pressure changes by +2.03 and −1.92 GPa, which is a bulk modulus of 98.8 GPa. Each 1% of volume changes a by 0.34% and c by 0.32%.", "The integral of the spin density's size, which is 3.32 μB per atom, changes by −1.65% when squeezed and by +1.54% when stretched, so d ln m/d ln V is 0.80.", "The remaining notes are on the crystal's structure and ground state.", "The crystal's relaxation moved far from the starting structure.", "The crystal's relaxation began in space group C2/m with 6 atoms in the primitive cell, and ended within 0.03 Å of the higher symmetry of space group I4/mmm."]}, "run_times": {"this_property": ["r²SCAN relaxation in a fixed cell, 8 runs (12 atoms, 528 k-points, spin-polarised): from 16 s (1 step) to 33 s (3 steps) on 16 vCPUs (AMD EPYC), summing to 3.1 min."]}}